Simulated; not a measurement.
{"formula": "Ca3Au4Zn7", "space_group": "C2/m", "property": "Bader charges", "method": {"name": "r²SCAN, with Bader's analysis of the density", "program": "our DFT code", "known_error": "In our tests on over 100 crystals, our DFT code's and VASP's mean charges of an element differed by 0.01 e in the median, and by about 0.3 e at most, in perchlorates, where our DFT code's match a calculation with all the electrons."}, "notes": ["Sites are numbered by element in the order of the structure's list, and are given only where an element's atoms differ by 0.05 e or more.", "A Bader charge is not an oxidation state: in a salt it's usually smaller, and in an alloy it also counts how the atoms share the space.", "Our own script averages the atoms' charges, and gives any maximum of the density on a bond between two like atoms of a non-metal or metalloid to those atoms.", "Electrons between the atoms, as in an electride, count as an atom's unless the density has a maximum there.", "The values leave out spin–orbit coupling."], "values": {"mean_charges_e": {"Ca": 1.42, "Au": -1.2, "Zn": 0.08}, "charges_of_unlike_sites_e": {"Au1": -1.16, "Au2": -1.25, "Zn1": -0.06, "Zn2": 0.05, "Zn3": 0.17, "Zn4": 0.09}, "mean_basin_volumes_Å3": {"Ca": 13.6, "Au": 27.4, "Zn": 16.3}}, "structure": {"cell": {"a": 15.809, "b": 4.413, "c": 9.194, "beta": 124.34}, "sites": [["Ca", "2a", 0, 0, 0], ["Ca", "4i", 0.2968, 0, 0.294], ["Au", "4i", 0.1235, 0, 0.8412], ["Au", "4i", 0.3393, 0, 0.7046], ["Zn", "2c", 0, 0, 0.5], ["Zn", "4i", 0.1345, 0, 0.4216], ["Zn", "4i", 0.3297, 0, 0.9802], ["Zn", "4i", 0.499, 0, 0.6849]], "relaxed_in": "r²SCAN", "starting_structure": "a calculated one from the Alexandria database"}, "ground_state": {"method": "r²SCAN", "program": "our DFT code", "energy_above_hull_meV_per_atom": 4, "magnetic_order": "none"}, "run_times": {"this_property": ["Our DFT code, r²SCAN single point with Bader charges (14 atoms, 360 k-points): 25 s on 16 vCPUs (AMD EPYC)."]}}